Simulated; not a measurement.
{"formula": "CaGaSi", "space_group": "P6_3/mmc", "property": "electric field gradients and quadrupole couplings", "method": {"name": "r²SCAN", "program": "dft", "known_error": "In our tests on 74 crystals, 83 quadrupole couplings of various elements lay typically 10% from the measured ones, and within 25% four times in five, though small ones can be far off."}, "notes": ["The gradients are for atoms at rest. Vzz is the tensor's principal value of largest size. A coupling is the size of eQVzz/h, for the isotope's tabulated quadrupole moment Q (Stone, IAEA, INDC(NDS)-0833, 2021). A site's number counts its element's sites in the structure's order."], "caution": "Some of these results are doubtful; see the notes after them.", "values": {"sites": {"Ca1": {"Vzz_1e21_V_per_m2": 0.67, "asymmetry": 0.0, "isotope": "43Ca", "quadrupole_coupling_size_MHz": 0.66, "highest_NQR_line_MHz": 0.141}, "Ca2": {"Vzz_1e21_V_per_m2": 1.0, "asymmetry": 0.0, "isotope": "43Ca", "quadrupole_coupling_size_MHz": 0.986, "highest_NQR_line_MHz": 0.211}, "Ga1": {"Vzz_1e21_V_per_m2": 3.49, "asymmetry": 0.0, "Vzz_axis": "along c", "isotope": "69Ga", "quadrupole_coupling_size_MHz": 14.4, "highest_NQR_line_MHz": 7.21}, "Ga2": {"Vzz_1e21_V_per_m2": 2.15, "asymmetry": 0.0, "Vzz_axis": "along c", "isotope": "69Ga", "quadrupole_coupling_size_MHz": 8.88, "highest_NQR_line_MHz": 4.44}, "Si1": {"Vzz_1e21_V_per_m2": -1.37, "asymmetry": 0.0}, "Si2": {"Vzz_1e21_V_per_m2": -0.76, "asymmetry": 0.0}}}, "structure": {"cell": {"a": 4.108, "c": 26.424}, "sites": [["Ca", "2a", 0, 0, 0], ["Ca", "4e", 0, 0, 0.1671], ["Ga", "2c", "1/3", "2/3", 0.25], ["Ga", "4f", "1/3", "2/3", 0.0915], ["Si", "2d", "1/3", "2/3", 0.75], ["Si", "4f", "1/3", "2/3", 0.5779]], "relaxed_in": "r²SCAN", "starting_structure": "a guess, made by putting other elements into another crystal's structure, and relaxing or resizing it with learned potentials"}, "ground_state": {"method": "r²SCAN", "program": "dft", "energy_above_hull_meV_per_atom": 2, "magnetic_order": "none"}, "notes_on_the_results": {"notes": ["At Ga2, a coarser mesh of k-points changes the gradient by 7%.", "By Löwdin's projections, Ga1's p orbital along the axis of Vzz holds 0.91 electrons, and the two across it 0.77 each on average; Ga2's p orbital along the axis of Vzz holds 0.93 electrons, and the two across it 0.77 each on average. These counts move charge from anions to cations, so they compare only between sites with like neighbours, and to about 0.03 electron. In our tests an imbalance of under 0.2 electron followed the gradient poorly.", "At Ca1, Ca2, Si1 and Si2, a coarser mesh of k-points may change the gradient by up to a quarter, or by 0.04 × 10²¹ V/m² where it is small."]}, "run_times": {"this_property": ["r²SCAN single point with electric field gradients (18 atoms, 768 k-points): 20 s on 16 vCPUs (Intel Xeon).", "r²SCAN single point with electric field gradients (18 atoms, 288 k-points): 43 s on 4 vCPUs (Intel Xeon).", "r²SCAN single point (18 atoms, 288 k-points): 62 s on 4 vCPUs (Intel Xeon).", "Together these used 12 vCPU-minutes."]}}